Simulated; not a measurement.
{"material": "amorphous SiO₂/largely crystalline HfO₂ with an oxide layer of 75% Ta and 25% V", "family": "dipole layers between amorphous silica and largely crystalline hafnia", "design": {"dopant": "Ta", "codopant": "V", "share": 25}, "added_cations_1e14_per_cm2": {"Ta": 5.44, "V": 1.81}, "method": "Learned potentials made this structure. NEP89 quenched the two films, and PET-MAD relaxed them, and then, with every mass set to 25 u, melted the middle of the stack at 5000 K, held it at 3200 K for 4.5 ps, cooled it to 1400 K in 9 ps and then to 100 K, and relaxed it. r²SCAN at 500 eV (PAW, Γ point, dipole correction) then relaxed it for up to 12 steps, towards 0.12 eV/Å. Atoms tagged 0 stayed where the potentials put them, and those tagged 2 moved as one body. The undoped stacks' and crystalline oxides' values were calculated beforehand in the DFT code, with the same PAW files. A threshold shift is the vacuum step of a blank, which is the same stack with a layer of HfO₂, less this stack's.", "check_against_measurements": "This method missed its check: for six elements, differences between mean shifts were 0.32 V off, where 0.25 was allowed and predicting no change gives 0.44. That supports a large change's direction, and not its size. The other quantities are unchecked. No measured shift was compared for V.", "limits": "There is no silicon channel, gate metal or fixed charge, and the layer was put at the interface by hand. The potentials have no explicit long-range electrostatics. PET-MAD's energies favour large dipoles more than r²SCAN's do, so it probably exaggerates differences between layers. The slab's free faces can set its gap. The melt's height is fixed by an assumed volume for each oxide, which the added thickness mostly repeats.", "note": "This is one small glass. Its step scatters from glass to glass by 0.6 to 1.2 V, depending on the layer, so only the mean of many is a prediction. A state's shares are as the DFT code divides it among the atoms, and another division would give other shares.", "zero_of_the_shifts": "The blank only adds HfO₂ to HfO₂, which should shift nothing, yet its vacuum step lies 0.26 ± 0.05 V from that of the stack with no layer, for an unknown cause. So the zero of these shifts is unsure by about that much, and those from the blank were mostly more negative than the measured ones. This layer's mean shift is negative from the blank and positive from the stack with no layer, so the calculation doesn't show which way it moves a threshold.", "threshold_shift_of_all_cells_V": {"mean": -0.199, "standard_error": 0.051, "cells": 126, "mean_from_the_stack_with_no_layer": 0.058}, "r2SCAN": {"vacuum_step_hafnia_less_silica_eV": -1.636, "slab_gap_eV": 2.696, "highest_filled_state_shares": {"Si": 0.0, "O": 0.95, "Hf": 0.04, "Ta": 0.0, "V": 0.0}, "lowest_empty_state_shares": {"Si": 0.01, "O": 0.27, "Hf": 0.02, "Ta": 0.01, "V": 0.69}, "threshold_shift_V": 0.369, "largest_force_left_eV_per_angstrom": 0.092, "dopants": {"Ta": {"effective_coordination_number": 5.29, "oxygen_bond_angstrom": 1.956, "share_of_its_oxygens_on_Si": 0.19, "share_of_its_oxygens_on_Hf": 0.63}, "V": {"effective_coordination_number": 3.99, "oxygen_bond_angstrom": 1.732, "share_of_its_oxygens_on_Si": 0.33, "share_of_its_oxygens_on_Hf": 0.33}}, "Si_O_Si_bridges": 43, "oxygens_on_one_Si": 10, "O_O_bonds": 0}, "structure_from_the_learned_potentials": {"cell_angstrom": [10.5, 10.5, 30.0], "elements": "Si O Si O O O O O O Si O O Si O O O Si O O O Si O O O Si O O O O O Si O Si Si Si Si Si Si O O O O O Si Si O O O Si O O Si O Si Si O O Si O Si O O O O Si O O O O O Si O O O O Hf O O O O Hf O O Hf O Hf Hf O O O O O Hf O Hf O Hf O Hf Hf Hf O Hf O Hf O Hf O Hf O O Hf O O Hf O Hf O O O O O O Hf Hf Hf Hf O O O O Hf O O O O O O O O O Hf O O O O Ta O Ta O V O O O O Ta O O O O O Ta O Ta O O Ta O O O V O", "tags": "1101011001111011100000001111101011110001110010010010100110011011100100011222211212221212111121121112121222112221121122111211122112222222111122121111111111111111111111111111", "positions_angstrom": [[9.511, 0.934, 11.172], [8.002, 4.857, 16.347], [9.562, 9.841, 6.644], [3.259, 5.29, 14.627], [8.583, 8.67, 6.035], [0.413, 0.23, 10.754], [2.108, 3.222, 12.447], [3.155, 3.699, 8.199], [9.185, 4.072, 5.939], [2.078, 7.177, 11.299], [4.652, 8.11, 9.082], [1.934, 0.503, 12.773], [6.202, 8.122, 9.549], [2.905, 9.26, 7.931], [2.955, 9.916, 10.517], [6.656, 1.782, 10.724], [3.2, 8.76, 9.381], [1.441, 1.63, 7.634], [7.373, 2.01, 6.118], [2.531, 6.176, 7.649], [7.741, 3.559, 6.57], [5.068, 5.57, 7.928], [2.299, 7.861, 5.708], [6.284, 1.317, 8.39], [2.627, 1.9, 13.239], [1.354, 3.195, 9.965], [6.23, 9.558, 10.289], [3.933, 5.361, 10.086], [0.824, 5.899, 13.844], [8.574, 0.166, 7.66], [4.798, 5.604, 14.173], [7.752, 3.458, 8.225], [1.654, 10.01, 11.527], [7.452, 2.2, 9.324], [4.769, 6.204, 11.229], [5.123, 0.616, 13.705], [7.122, 0.737, 7.133], [2.515, 6.272, 6.031], [0.587, 4.054, 7.654], [4.208, 1.724, 12.952], [2.418, 2.035, 14.851], [2.116, 7.609, 9.741], [2.121, 0.061, 5.73], [1.067, 1.28, 6.065], [1.939, 6.176, 15.012], [4.037, 5.784, 5.554], [10.129, 0.573, 5.731], [6.312, 0.165, 12.736], [3.575, 5.255, 8.483], [0.416, 9.106, 7.155], [5.107, 5.371, 12.585], [7.108, 8.424, 6.734], [0.804, 8.66, 17.465], [5.492, 5.781, 6.368], [1.964, 9.177, 6.605], [6.152, 6.873, 10.627], [7.597, 2.768, 14.152], [1.657, 3.068, 8.371], [7.347, 8.009, 8.294], [1.244, 4.042, 11.338], [3.639, 7.258, 11.796], [6.373, 9.893, 6.575], [1.323, 8.457, 12.014], [1.575, 5.639, 11.285], [6.839, 0.213, 11.23], [0.985, 2.749, 5.356], [1.237, 5.369, 5.483], [8.993, 1.925, 9.93], [6.233, 7.219, 6.102], [6.572, 4.59, 6.042], [0.334, 4.105, 6.053], [5.745, 4.516, 14.94], [1.008, 2.879, 17.207], [2.323, 8.143, 22.823], [0.56, 3.21, 24.638], [4.072, 7.03, 23.11], [5.817, 5.623, 22.624], [0.532, 6.719, 21.012], [2.57, 8.988, 19.839], [7.576, 0.403, 24.575], [5.886, 0.649, 20.459], [4.068, 3.214, 24.637], [0.566, 0.401, 24.581], [4.065, 1.779, 23.112], [2.364, 3.608, 19.287], [0.572, 7.027, 23.117], [6.856, 9.044, 18.404], [7.563, 3.213, 24.634], [4.182, 4.292, 20.76], [8.788, 9.441, 17.93], [3.871, 7.662, 17.218], [5.018, 9.708, 19.259], [9.314, 4.363, 24.211], [0.574, 0.339, 16.049], [5.944, 5.693, 20.426], [2.31, 0.366, 22.626], [9.154, 0.248, 20.532], [10.279, 3.304, 14.638], [7.754, 2.722, 18.506], [2.314, 4.362, 24.212], [0.816, 7.954, 19.321], [5.815, 2.894, 22.817], [9.762, 5.752, 16.949], [4.064, 5.654, 24.578], [0.562, 1.776, 23.109], [4.078, 8.462, 24.638], [4.037, 7.811, 19.141], [6.09, 7.319, 19.086], [5.817, 4.364, 24.206], [7.571, 8.463, 24.636], [5.822, 8.146, 22.815], [5.267, 0.851, 16.914], [9.677, 6.661, 18.758], [9.315, 5.623, 22.631], [2.263, 5.232, 20.611], [3.775, 2.206, 17.515], [9.325, 9.615, 24.207], [9.325, 8.144, 22.823], [3.424, 10.393, 16.544], [0.234, 9.541, 20.432], [6.198, 2.987, 17.091], [0.576, 8.459, 24.644], [4.997, 5.105, 18.517], [2.145, 0.304, 20.494], [9.239, 5.458, 20.392], [7.567, 1.779, 23.105], [5.824, 9.612, 24.207], [7.648, 1.645, 21.004], [7.486, 9.649, 20.33], [5.819, 0.37, 22.624], [7.563, 5.655, 24.584], [7.571, 7.03, 23.111], [4.068, 0.403, 24.58], [2.313, 2.891, 22.826], [9.32, 0.369, 22.62], [2.308, 5.618, 22.628], [2.297, 6.525, 19.106], [3.937, 1.234, 20.916], [4.158, 6.813, 20.961], [7.667, 6.643, 21.048], [0.566, 5.652, 24.588], [2.323, 9.612, 24.212], [0.58, 1.615, 20.945], [9.314, 2.897, 22.818], [5.78, 2.511, 19.557], [1.66, 1.063, 18.697], [9.829, 9.257, 16.425], [8.846, 10.373, 15.088], [4.116, 8.506, 15.562], [0.408, 4.207, 20.544], [7.053, 3.627, 15.663], [8.394, 10.275, 11.234], [1.131, 5.727, 16.352], [2.435, 7.734, 14.995], [9.558, 1.477, 12.733], [0.533, 2.787, 19.061], [9.351, 7.482, 15.993], [8.449, 2.307, 16.435], [9.568, 4.07, 18.433], [5.118, 7.113, 14.705], [5.671, 1.285, 15.077], [4.295, 3.487, 18.947], [9.414, 1.587, 19.001], [2.041, 1.352, 16.593], [8.68, 5.358, 13.782], [6.812, 0.733, 18.332], [9.086, 1.721, 14.629], [5.848, 9.347, 16.628], [10.2, 4.095, 11.878], [7.516, 4.393, 19.851], [10.086, 4.673, 13.547], [4.319, 9.779, 14.115]]}, "structure_after_r2SCAN": {"cell_angstrom": [10.5, 10.5, 30.0], "elements": "Si O Si O O O O O O Si O O Si O O O Si O O O Si O O O Si O O O O O Si O Si Si Si Si Si Si O O O O O Si Si O O O Si O O Si O Si Si O O Si O Si O O O O Si O O O O O Si O O O O Hf O O O O Hf O O Hf O Hf Hf O O O O O Hf O Hf O Hf O Hf Hf Hf O Hf O Hf O Hf O Hf O O Hf O O Hf O Hf O O O O O O Hf Hf Hf Hf O O O O Hf O O O O O O O O O Hf O O O O Ta O Ta O V O O O O Ta O O O O O Ta O Ta O O Ta O O O V O", "tags": "1101011001111011100000001111101011110001110010010010100110011011100100011222211212221212111121121112121222112221121122111211122112222222111122121111111111111111111111111111", "positions_angstrom": [[9.512, 0.92, 11.125], [7.877, 4.776, 16.122], [9.562, 9.841, 6.644], [3.115, 5.245, 14.485], [8.583, 8.67, 6.035], [0.403, 0.201, 10.701], [2.058, 3.223, 12.43], [3.155, 3.699, 8.199], [9.185, 4.072, 5.939], [2.07, 7.171, 11.281], [4.654, 8.099, 9.075], [1.888, 0.493, 12.73], [6.203, 8.115, 9.546], [2.905, 9.26, 7.931], [2.957, 9.9, 10.511], [6.676, 1.787, 10.714], [3.204, 8.749, 9.373], [1.441, 1.63, 7.634], [7.373, 2.01, 6.118], [2.531, 6.176, 7.649], [7.741, 3.559, 6.57], [5.068, 5.57, 7.928], [2.299, 7.861, 5.708], [6.284, 1.317, 8.39], [2.591, 1.887, 13.171], [1.358, 3.179, 9.957], [6.223, 9.559, 10.268], [3.917, 5.364, 10.075], [0.633, 5.91, 13.793], [8.574, 0.166, 7.66], [4.676, 5.527, 14.093], [7.752, 3.458, 8.225], [1.637, 9.992, 11.491], [7.456, 2.199, 9.31], [4.756, 6.198, 11.209], [5.081, 0.597, 13.618], [7.122, 0.737, 7.133], [2.515, 6.272, 6.031], [0.587, 4.054, 7.654], [4.166, 1.699, 12.855], [2.372, 2.018, 14.776], [2.12, 7.597, 9.724], [2.121, 0.061, 5.73], [1.067, 1.28, 6.065], [1.813, 6.139, 14.908], [4.037, 5.784, 5.554], [10.129, 0.573, 5.731], [6.319, 0.169, 12.706], [3.575, 5.255, 8.483], [0.416, 9.106, 7.155], [5.056, 5.299, 12.524], [7.108, 8.424, 6.734], [0.704, 8.637, 17.295], [5.492, 5.781, 6.368], [1.964, 9.177, 6.605], [6.145, 6.87, 10.629], [7.519, 2.7, 14.054], [1.657, 3.068, 8.371], [7.347, 8.009, 8.294], [1.219, 4.044, 11.311], [3.632, 7.254, 11.783], [6.373, 9.893, 6.575], [1.302, 8.446, 11.983], [1.564, 5.636, 11.282], [6.844, 0.211, 11.201], [0.985, 2.749, 5.356], [1.237, 5.369, 5.483], [8.998, 1.91, 9.889], [6.233, 7.219, 6.102], [6.572, 4.59, 6.042], [0.334, 4.105, 6.053], [5.565, 4.395, 14.866], [0.86, 2.798, 17.056], [2.196, 8.03, 22.646], [0.434, 3.097, 24.461], [3.945, 6.917, 22.933], [5.691, 5.51, 22.447], [0.409, 6.627, 20.827], [2.453, 8.903, 19.644], [7.45, 0.29, 24.398], [5.749, 0.538, 20.291], [3.941, 3.101, 24.46], [0.44, 0.288, 24.404], [3.939, 1.666, 22.935], [2.24, 3.554, 19.095], [0.445, 6.914, 22.94], [6.755, 8.947, 18.242], [7.437, 3.1, 24.457], [4.06, 4.179, 20.598], [8.679, 9.335, 17.741], [3.771, 7.583, 17.054], [4.903, 9.613, 19.077], [9.188, 4.25, 24.034], [0.442, 0.304, 15.862], [5.832, 5.606, 20.261], [2.184, 0.254, 22.449], [9.035, 0.143, 20.358], [10.096, 3.382, 14.592], [7.613, 2.601, 18.416], [2.187, 4.249, 24.034], [0.697, 7.87, 19.122], [5.689, 2.781, 22.639], [9.666, 5.614, 16.774], [3.938, 5.541, 24.401], [0.435, 1.663, 22.932], [3.952, 8.349, 24.461], [3.92, 7.714, 18.969], [5.976, 7.24, 18.937], [5.69, 4.251, 24.028], [7.445, 8.35, 24.459], [5.696, 8.034, 22.638], [5.142, 0.768, 16.812], [9.569, 6.557, 18.564], [9.188, 5.51, 22.454], [2.147, 5.157, 20.427], [3.645, 2.112, 17.38], [9.198, 9.502, 24.03], [9.199, 8.031, 22.646], [3.302, 10.306, 16.396], [0.119, 9.446, 20.251], [6.067, 2.93, 17.03], [0.45, 8.346, 24.467], [4.861, 5.058, 18.369], [2.012, 0.197, 20.324], [9.126, 5.37, 20.211], [7.441, 1.666, 22.928], [5.698, 9.499, 24.03], [7.53, 1.551, 20.807], [7.373, 9.545, 20.163], [5.693, 0.257, 22.447], [7.436, 5.542, 24.406], [7.445, 6.917, 22.934], [3.942, 0.29, 24.403], [2.186, 2.778, 22.649], [9.194, 0.256, 22.443], [2.182, 5.505, 22.451], [2.174, 6.446, 18.925], [3.805, 1.113, 20.748], [4.016, 6.701, 20.787], [7.556, 6.548, 20.871], [0.439, 5.538, 24.411], [2.197, 9.499, 24.035], [0.454, 1.518, 20.779], [9.188, 2.784, 22.641], [5.626, 2.398, 19.419], [1.541, 0.98, 18.54], [9.716, 9.155, 16.229], [8.728, 10.318, 14.952], [4.008, 8.455, 15.416], [0.289, 4.112, 20.385], [6.905, 3.518, 15.55], [8.394, 10.264, 11.197], [1.062, 5.675, 16.275], [2.318, 7.695, 14.856], [9.555, 1.474, 12.682], [0.406, 2.701, 18.914], [9.287, 7.363, 15.828], [8.3, 2.216, 16.346], [9.424, 3.982, 18.292], [5.01, 7.034, 14.601], [5.583, 1.277, 15.004], [4.179, 3.42, 18.783], [9.31, 1.484, 18.836], [1.923, 1.277, 16.468], [8.481, 5.343, 13.527], [6.702, 0.633, 18.205], [9.025, 1.684, 14.569], [5.738, 9.286, 16.478], [10.151, 4.08, 11.766], [7.38, 4.298, 19.709], [9.913, 4.683, 13.411], [4.28, 9.747, 13.993]]}, "run_times": ["melt and quench of 2 cells with the learned potential PET-MAD, 64 runs (172 atoms): 2,149 to 5,078 s each on 4 vCPUs (AMD EPYC, Intel Xeon).", "r²SCAN relaxation, 128 runs (172 atoms): 144 to 738 s each on 16 vCPUs (AMD EPYC, Intel Xeon).", "HSE06 single point, 4 runs (172 atoms): 580 to 1,245 s each on 16 vCPUs (AMD EPYC, Intel Xeon)."]}